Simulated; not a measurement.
{"formula": "Cr2ZrSe4", "space_group": "C2/m", "property": "orbital make-up of the electronic states", "method": {"name": "r²SCAN, with Löwdin's projections of the states", "program": "our DFT code", "known_error": "In our tests on 61 crystals, our DFT code and VASP agreed within 0.05 eV on a centre and 1 point on a share nine times in ten, but another choice of orbitals often changes a share by 10 to 60% of itself, and typically moves a centre by 0.1 eV, or by 0.3 for an early metal's d and 0.7 for a metal's p."}, "notes": ["Our DFT code projects the states on free atoms' orbitals, made orthogonal by Löwdin's method, and our own script averages over energy, so counts and shares are approximate.", "A shell's centre is the mean energy of the middle 80% of its filled states, over all its element's atoms, and its marks are the means around their 10% and 90% points. Its count includes its share of the bonds, so a formally empty shell has one too.", "Energies are from the Fermi level, and states are counted down to −17 eV. A shell may have gaps between its marks, so its centre is a mean and needn't be a level. Weight in a distant band can pull a mark far out, and the centre too.", "Densities of states are of both spins, and are converged to about 5%, except beside narrow peaks and in dips. Those at the Fermi level are averaged over about 0.1 eV, so beside a steep edge they take in its tail.", "The rest of the states lies in shells that aren't named, such as most elements' outer s, or in no orbital, as between the atoms. Most metals' empty p shells aren't projected on, so their neighbours' counts and shares take in part of that weight.", "These states are calculated without spin–orbit coupling, which would split Se 4p.", "The remaining notes are on the crystal's structure and ground state.", "Without a U, r²SCAN can turn an insulating sulfide or selenide with moments into a metal, as r²SCAN did GaV₄S₈ in our tests, though most such metals had no gap in HSE06 either.", "r²SCAN can give a metal moments that are too large, or that the real one lacks, and can choose the wrong order.", "r²SCAN puts the magnetic metals Cr, Fe and Co too low in energy beside many of their compounds, so this crystal's energy above the hull may be too high."], "structure": {"cell": {"a": 14.071, "b": 3.705, "c": 6.573, "beta": 118.25}, "sites": [["Cr", "4i", 0.2599, 0, 0.2417], ["Zr", "2a", 0, 0, 0], ["Se", "4i", 0.1293, 0, 0.8034], ["Se", "4i", 0.3635, 0, 0.6983]], "relaxed_in": "r²SCAN", "starting_structure": "a calculated one from the Open Quantum Materials Database"}, "values": {"filled_shells": {"Cr 3d": {"electrons_per_atom": 4.8, "centre_eV": -2.65, "lower_mark_eV": -5.0, "upper_mark_eV": -1.1}, "Zr 4d": {"electrons_per_atom": 2.9, "centre_eV": null, "lower_mark_eV": null, "upper_mark_eV": -0.3}, "Se 4p": {"electrons_per_atom": 4.6, "centre_eV": -4.0, "lower_mark_eV": -5.8, "upper_mark_eV": -2.2}}, "states_at_the_fermi_level_per_eV_per_atom": 0.35, "mean_states_per_eV_per_atom_in_ranges_from_the_fermi_level": {"−1.5 to 0 eV": 0.28, "−0.3 to 0 eV": 0.41, "0 to 0.3 eV": 0.44, "0 to 1.5 eV": 0.58}, "shares_at_the_fermi_level_percent": {"Cr 3d": 39, "Zr 4d": 31, "Se 4p": 23, "the rest": 7}, "states_at_the_fermi_level_per_eV_per_atom_of_its_element": {"Cr 3d": 0.49, "Zr 4d": 0.77, "Se 4p": 0.14}}, "ground_state": {"method": "r²SCAN", "program": "our DFT code", "energy_above_hull_meV_per_atom": 42, "magnetic_order": "ferromagnetic"}, "notes_on_the_results": {"notes": ["Part of Zr 4d lies far down, among the s bands, which pull its lower mark down to −9.2 eV, and can pull its centre too, which comes out at −3.31 eV, so neither is given as a value.", "Within 1.5 eV of the Fermi level the density of states, per eV and atom and averaged over about 0.1 eV, is highest (0.82) at the upper end of that range. Unaveraged, it is under 0.002, as in a gap or a very light band, from about −1.07 to −0.87 eV."]}, "run_times": {"this_property": ["Our DFT code, r²SCAN single point with density of states (7 atoms, 600 k-points, 3,971-point k-mesh for the density of states, spin-polarised): 2.6 min on 16 vCPUs (Intel Xeon)."]}}